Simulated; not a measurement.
{"formula": "ZrPO4", "space_group": "Cm", "property": "elastic stiffness", "method": {"name": "r²SCAN, from the stresses under strains of about 1% with the atoms relaxed, at 0 K", "program": "dft", "known_error": "In our tests of r²SCAN on semiconductors and insulators without moments, the bulk modulus was typically 6% from the measured one (167 crystals), and the shear modulus 4%, mostly too high (57)."}, "notes": ["The constants are the independent ones, in Voigt's notation, with x along a and y in the plane of a and b.", "The first three moduli are a polycrystal's, as Hill's means of Reuss's and Voigt's bounds, and they give the sound speeds and the Debye temperature. The hydrostatic bulk modulus is a single crystal's, in the limit of zero pressure. The minimum conductivity is Cahill's estimate of what vibrations alone would carry in the same solid fully disordered, at high temperature, and isn't the crystal's.", "An elastically stable crystal can still have unstable vibrations.", "The remaining notes are on the crystal's structure and ground state.", "The gap in r²SCAN is typically 20 to 30% too narrow, by our tests."], "values": {"bulk_modulus_GPa": 87.9, "shear_modulus_GPa": 52.7, "young_modulus_GPa": 132, "poisson_ratio": 0.25, "elastically_stable": true, "elastic_constants_GPa": {"C11": 174, "C12": 37.7, "C13": 43.5, "C22": 278, "C23": 53.7, "C33": 140, "C44": 47.0, "C55": 41.0, "C66": 48.7, "C15": -5.6, "C25": -20.0, "C35": -29.7, "C46": -12.7}, "density_g_per_cm3": 3.74, "hydrostatic_bulk_modulus_GPa": 79.9, "bulk_modulus_bounds_GPa": [79.9, 95.8], "shear_modulus_bounds_GPa": [47.5, 57.9], "universal_anisotropy_index": 1.3, "bulk_over_shear_modulus": 1.67, "young_moduli_along_x_y_z_GPa": [159, 252, 106], "linear_compressibilities_along_x_y_z_per_TPa": [3.85, 2.29, 6.38], "longitudinal_sound_speed_km_per_s": 6.5, "transverse_sound_speed_km_per_s": 3.75, "mean_sound_speed_km_per_s": 4.16, "debye_temperature_K": 517, "minimum_lattice_thermal_conductivity_W_per_m_K": 1.4}, "structure": {"cell": {"a": 8.565, "b": 6.599, "c": 6.185, "beta": 109.15}, "sites": [["Zr", "2a", 0, 0, 0], ["Zr", "2a", 0.4733, 0, 0.2311], ["P", "2a", 0.5508, 0, 0.7903], ["P", "2a", 0.9175, 0, 0.429], ["O", "2a", 0.0234, 0, 0.6782], ["O", "2a", 0.239, 0, 0.1656], ["O", "2a", 0.7348, 0, 0.3938], ["O", "2a", 0.7423, 0, 0.8785], ["O", "4b", -0.0001, 0.3249, 0.943], ["O", "4b", 0.4681, 0.3206, 0.3028]], "relaxed_in": "r²SCAN", "starting_structure": "a calculated one from the Alexandria database"}, "ground_state": {"method": "r²SCAN", "program": "dft", "energy_above_hull_meV_per_atom": 101, "magnetic_order": "none"}, "run_times": {"this_property": ["r²SCAN relaxation in a fixed cell for the elastic constants, 9 runs (12 atoms, 147 k-points): from 10 s (3 steps) to 28 s (7 steps) on 16 vCPUs (AMD EPYC), summing to 2.9 min."]}}